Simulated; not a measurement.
{"formula": "Au7GaSn2Sb2", "space_group": "I4/mmm", "property": "Bader charges", "method": {"name": "r²SCAN, with Bader's analysis of the density", "program": "our DFT code", "known_error": "In our tests on over 100 crystals, our DFT code's and VASP's mean charges of an element differed by 0.01 e in the median, and by about 0.3 e at most, in perchlorates, where our DFT code's match a calculation with all the electrons."}, "notes": ["Sites are numbered by element in the order of the structure's list, and are given only where an element's atoms differ by 0.05 e or more.", "A Bader charge is not an oxidation state: in a salt it's usually smaller, and in an alloy it also counts how the atoms share the space.", "Our own script averages the atoms' charges, and gives any maximum of the density on a bond between two like atoms of a non-metal or metalloid to those atoms.", "Electrons between the atoms, as in an electride, count as an atom's unless the density has a maximum there.", "The values leave out spin–orbit coupling."], "values": {"mean_charges_e": {"Au": -0.46, "Ga": 0.67, "Sn": 0.77, "Sb": 0.5}, "charges_of_unlike_sites_e": {"Au1": -0.32, "Au2": -0.66, "Au3": -0.4}, "mean_basin_volumes_Å3": {"Au": 22.2, "Ga": 13.4, "Sn": 25.1, "Sb": 26.4}}, "structure": {"cell": {"a": 4.103, "c": 32.323}, "sites": [["Au", "2a", 0, 0, 0], ["Au", "4e", 0, 0, 0.2037], ["Au", "8g", 0, 0.5, 0.0642], ["Ga", "2b", 0, 0, 0.5], ["Sn", "4e", 0, 0, 0.1208], ["Sb", "4e", 0, 0, 0.2873]], "relaxed_in": "r²SCAN", "starting_structure": "a calculated one from the Alexandria database"}, "ground_state": {"method": "r²SCAN", "program": "our DFT code", "energy_above_hull_meV_per_atom": 89, "magnetic_order": "none"}, "run_times": {"this_property": ["Our DFT code, r²SCAN single point with Bader charges (12 atoms, 324 k-points): 71 s on 4 vCPUs (Intel Xeon)."]}}